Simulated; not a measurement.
{"formula": "Na3NO4", "space_group": "Pbca", "property": "effective masses", "method": {"name": "r²SCAN without spin–orbit coupling or phonons, as the bare bands' conductivity masses, averaged over each edge's carriers at 300 K", "program": "The DFT code and BoltzTraP2 26.3.1", "known_error": "We have no test on bands as narrow as its holes', whose masses depend strongly on the functional, and whose real carriers often hop as small polarons, while in our tests the electrons' masses of 12 semiconductors were 8% off HSE06's."}, "notes": ["A carrier's mass is the harmonic mean over directions.", "The distance to the next band is the least at one k-point, among the states within 0.1 eV of the edge.", "The remaining notes are on the crystal's structure and ground state.", "The gap in r²SCAN is typically 20 to 30% too narrow, by our tests."], "values": {"electron_mass_mₑ": 0.54, "electron_masses_by_direction_mₑ": {"along a": 0.53, "along b": 0.53, "along c": 0.55}, "electron_density_of_states_mass_mₑ": 0.53, "effective_density_of_conduction_states_at_300_K_per_cm3": 9.7e+18, "conduction_bottom_at": "Γ", "distance_to_the_next_conduction_band_eV": 1.17, "hole_mass_mₑ": 25, "hole_masses_by_direction_mₑ": {"along b": 18, "along a": 30, "along c": 32}, "hole_density_of_states_mass_mₑ": 27, "effective_density_of_valence_states_at_300_K_per_cm3": 3.5e+21, "valence_top_at": "Γ", "distance_to_the_next_valence_band_eV": 0.0}, "structure": {"cell": {"a": 8.546, "b": 9.542, "c": 9.055}, "sites": [["Na", "8c", 0.047, 0.105, 0.1232], ["Na", "8c", 0.12, 0.6481, 0.0396], ["Na", "8c", 0.1988, 0.113, 0.7414], ["N", "8c", 0.2088, 0.1197, 0.4001], ["O", "8c", 0.1016, 0.0198, 0.3568], ["O", "8c", 0.1334, 0.2368, 0.4546], ["O", "8c", 0.1933, 0.5657, 0.5074], ["O", "8c", 0.2024, 0.6585, 0.2788]], "relaxed_in": "r²SCAN", "starting_structure": "a calculated one from the Materials Project"}, "ground_state": {"method": "r²SCAN", "program": "dft", "energy_above_hull_meV_per_atom": 0, "magnetic_order": "none"}, "run_times": {"this_property": ["r²SCAN single point with band energies, 6 runs (64 atoms, 3×3×3 k-mesh): from 15 s (bands at 1 k-point) to 4.8 min (bands at 320 k-points) on 16 vCPUs, summing to 11 min.", "BoltzTraP2, band interpolation and Boltzmann transport (64 atoms, 25 bands, 259 irreducible k-points): 6 s on 4 vCPUs (AMD EPYC).", "Together these used 2.8 vCPU-hours."]}}